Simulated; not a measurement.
{"formula": "CsHSeO4", "space_group": "P2_1/c", "property": "effective masses", "method": {"name": "r²SCAN without spin–orbit coupling or phonons, as the bare bands' conductivity masses, averaged over each edge's carriers at 300 K", "program": "The DFT code and BoltzTraP2 26.3.1", "known_error": "We have no test on bands as narrow as its holes', whose masses depend strongly on the functional, and whose real carriers often hop as small polarons, while in our tests the electrons' masses of 12 semiconductors were 8% off HSE06's."}, "notes": ["A carrier's mass is the harmonic mean over directions.", "The distance to the next band is the least at one k-point, among the states within 0.1 eV of the edge.", "A density-of-states mass gives the effective density of states at 300 K, and can lie under the conductivity mass where a band isn't parabolic.", "Values are capped at 50 mₑ. A heavier mass is only rough, and the interpolation's noise can make it far too light.", "Coordinates of k are in the reciprocal axes of the conventional cell.", "The remaining notes are on the crystal's structure and ground state.", "The gap in r²SCAN is typically 20 to 30% too narrow, by our tests."], "structure": {"cell": {"a": 8.008, "b": 8.534, "c": 7.765, "beta": 111.24}, "sites": [["Cs", "4e", 0.2082, 0.1285, 0.2075], ["H", "4e", 0.3915, 0.7065, 0.9656], ["Se", "4e", 0.2548, 0.627, 0.2237], ["O", "4e", 0.1097, 0.734, 0.6396], ["O", "4e", 0.1779, 0.0177, 0.8078], ["O", "4e", 0.3516, 0.5671, 0.0817], ["O", "4e", 0.4358, 0.7097, 0.4003]], "relaxed_in": "r²SCAN", "starting_structure": "a calculated one from the Materials Project"}, "values": {"electron_mass_mₑ": 0.61, "electron_masses_by_direction_mₑ": {"at 3° from c": 0.59, "across that direction": 0.63}, "electron_density_of_states_mass_mₑ": 0.6, "effective_density_of_conduction_states_at_300_K_per_cm3": 1.2e+19, "conduction_bottom_at": "Γ", "distance_to_the_next_conduction_band_eV": 0.95, "hole_mass_mₑ": 23, "hole_masses_by_direction_mₑ": {"along b": 13, "at 6° from c": 23, "at 6° from the normal to the bc plane": "over 50"}, "hole_density_of_states_mass_mₑ": 18, "effective_density_of_valence_states_at_300_K_per_cm3": 1.9e+21, "valence_top_at": "zone-boundary point k = (0.5, 0, 0)", "distance_to_the_next_valence_band_eV": 0.0}, "ground_state": {"method": "r²SCAN", "program": "dft", "energy_above_hull_meV_per_atom": 0, "magnetic_order": "none"}, "notes_on_the_results": {"notes": ["The valence band comes within 0.02 eV of its top at Γ too.", "Holes, whose edge lies at the zone-boundary point k = (0.5, 0, 0): 12.6 mₑ along b, 23.3 at 6° from c and 150 at 6° from the normal to the bc plane, with a harmonic mean of 23.2. Their band comes within 0.02 eV of that edge at Γ, where the gap counts as direct. Their density-of-states mass, with all bands and valleys, is 17.6 mₑ. At the edge's own wavevector, the next band lies 0.07 eV lower. Among the states within 0.1 eV of the edge, that vertical distance falls to zero."]}, "run_times": {"this_property": ["r²SCAN single point with band energies, 5 runs (28 atoms, 3×3×3 k-mesh): from 12 s (bands at 40 k-points) to 37 s (bands at 320 k-points) on 16 vCPUs (AMD EPYC), summing to 2.3 min.", "r²SCAN single point with band energies (28 atoms, 3×3×3 k-mesh, bands at 1 k-point): 22 s on 4 vCPUs (AMD EPYC).", "BoltzTraP2, band interpolation and Boltzmann transport (28 atoms, 10 bands, 331 irreducible k-points): 5 s on 4 vCPUs (AMD EPYC).", "Together these used 38 vCPU-minutes."]}}